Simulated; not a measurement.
{"fragment": "Cl", "formula": "Cl", "covered_by": "O*, 15 in the cell, or 12.1 a nm²", "face": "tetragonal MoSi₂(112)", "about": "Part of a network of reactions for the thermal atomic layer deposition of MoSi2 on itself. The slab was cut from the crystal at rev-vdW-DF2's lattice (a = 3.215, c = 7.867 Å), and is 8.3 Å thick, with its lowest 57% of atoms held and Si outermost. In rev-vdW-DF2 it had the lowest surface energy of 19 endings of 9 low-index faces that aren't polar, each in its smallest cell, at chemical potentials midway between those of the film's equilibria with its two neighbouring solids. In rev-vdW-DF2's tests of this slab with Cl, CO and an adatom, a finer k-mesh than the energies' moved an energy of adsorption by up to 0.02 eV (1.8%), a wider cell (where the site was the same) by 0.03 eV (2.3%), and more held layers by 0.09 eV (7.4%), where the percentages are of those energies' mean size. Its outer atoms shift off their symmetric places, in patterns that lie within 0.02 eV a cell of one another. The film is taken to be this form of the crystal, though it may grow in another, or be amorphous.", "method": "Plane-wave PAW DFT in our DFT code. rev-vdW-DF2 made the structures and vibrations, from starts that learned potentials proposed, and r²SCAN+rVV10, optB88-vdW and RPBE are single points on those structures. optB88-vdW is close kin to rev-vdW-DF2, so their agreement shows little. RPBE has no dispersion, so it binds large fragments too weakly, to the slab and to each other. A star marks what is adsorbed. Energies are electronic, with no zero-point energy unless they say so. PET-MAD ran with D3 dispersion. The slab is Mo24Si60, with its lowest 48 atoms held, in a cell of 1.24 nm² by 25 Å, with a dipole correction. Its k-mesh is 2×2 shifted for structures and 3×3 for energies, which are extrapolated from a Gaussian smearing of 0.2 eV. Each energy had a search for lower electronic states. rev-vdW-DF2's also tested for a magnet, and the other methods have spin only where it found one. In a bond or a structure the slab's atoms are marked (s) and the layer's (l), and z is from the slab's highest atom under the layer alone. Atoms count as bonded within 1.22 times the sum of their covalent radii plus 0.1 Å, and hollows of different stacking aren't told apart. Wavenumbers are with the slab held still, so by the reduced mass the stretch of a bond to one of its atoms is too low, by up to about half where that atom is much the lighter. The layer is held still too, so the stretch of a heavy atom's bond to one of its light atoms can be several times too low. The layer's copies are spectators, and whatever the equation names is added to them. Every structure has that same count, which stay whole on the slab but are arranged anew, and its energy is taken against the layer alone, as its own search arranged it, which needn't be the lowest way. What is added can squeeze the spectators into the rest of a small cell, which can cost more than on a wide face at this coverage. Only a metal atom that is added, bare or in a complex, may bond to spectators, and not if one of its ligands is their like. Any other bond to one counts as another species, and so as another step. Whether such a layer would form, or last at a process's temperature, isn't tested here.", "the_layer_alone_in_rev-vdW-DF2": {"copies_by_their_bonds": {"O to 2 Si": 9, "O to 1 Mo and 2 Si": 6}, "it_rebuilds_the_face": "It moves atoms of the slab by up to about 1.5 Å."}, "known_errors": ["Against 9 binding energies of H, O and small molecules on Ru, Rh and Ir, derived from measurements, the mean absolute error was 0.33 eV (29% of the mean size) in rev-vdW-DF2, 0.49 (43%) in r²SCAN+rVV10, 0.33 (29%) in optB88-vdW and 0.29 (25%) in RPBE. In rev-vdW-DF2, all of them were too strong. RPBE's error is mostly that of NH₃ and two alkanes, which it binds too weakly or not at all. In rev-vdW-DF2, 7 differences between them of over 0.2 eV (0.61 on average) were 25% off, and 100% had the right sign. So rev-vdW-DF2 missed our pass mark (0.2 eV and 25%, with differences under 50% off and 85% right in sign). Trends between faces are barely tested. No measured case had a halogen, a precursor or a large ligand, or was on Mo or a compound.", "That check is of clean faces. Among spectators only two values were checked, water's binding among O on Ru and CO's barrier to burning among O on Rh (with 0.44 of a layer, against the measured 0.5), and the mean absolute error was 0.18 eV (20% of the mean size) in rev-vdW-DF2, 0.33 (37%) in r²SCAN+rVV10, 0.18 (21%) in optB88-vdW and 0.27 (30%) in RPBE. These are too few for a pass.", "A lower arrangement may exist. A fragment that is no step's reactant has seldom had such a start.", "Of 161 random states and tops on covered faces, a search twice as long from another seed found one lower by over 0.1 eV for 29 (18%), by 1.12 eV at most, and only a higher one for 25. It found one for 1 of the 2 that had none.", "In 14 random cases with no spin in the narrower cells, VASP's r²SCAN+rVV10 gave the saddles' heights over their two ends within 0.008 eV of this program's on average (1.0% of their mean size), and 0.04 eV at worst."], "search": "The learned potential PET-MAD relaxed 56 starts, and then 32 changes to the lowest. Some were set aside, as one of the slab's atoms left its site (4 starts). Another learned potential relaxed the lowest again. DFT relaxed 3 of the proposed structures.", "reaction": "Cl(g) → Cl*", "its_energy_eV": {"covered": {"rev-vdW-DF2": -3.42, "r²SCAN+rVV10": -3.44, "optB88-vdW": -3.48, "RPBE": -2.96, "range": "0.52 eV, 16% of their mean size (0.06 eV without RPBE)", "signs": "agree"}, "clean": {"rev-vdW-DF2": -3.78, "r²SCAN+rVV10": -3.88, "optB88-vdW": -3.77, "RPBE": -3.45}}, "rise_from_the_clean_face_eV": {"rev-vdW-DF2": 0.36, "r²SCAN+rVV10": 0.43, "optB88-vdW": 0.28, "RPBE": 0.49, "range": "0.21 eV, 54% of their mean size (0.15 eV without RPBE)", "signs": "agree"}, "in_rev-vdW-DF2": {"bonded": "Cl to 1 Si", "bonded_on_the_clean_face": "Cl to 1 Si", "bonds_to_the_slab_Å": {"Cl1–Si(s)": [2.08]}, "bader_charge_e": -0.73, "work_function_eV": {"the_layer_alone": 5.82, "with_it": 6.02}, "to_the_nearest_spectators_Å": ["Cl1–O(l) 2.99", "Cl1–O(l) 3.05", "Cl1–O(l) 3.68"], "structure_Å": "Cl1 0.00 0.00 1.81; Si(s) -0.42 -0.34 -0.20; O(l) -0.58 -2.07 -0.27; O(l) -2.19 -0.17 -0.31; O(l) 1.77 -3.03 0.68"}, "notes_on_the_results": {"doubts": ["Cl*, with the layer, moves an atom of the slab by about 1.47 Å, so it doesn't simply lie on the face as that was cut."]}, "run_times": ["a search for a fragment's layers with the learned potential PET-MAD (105 atoms): 2,355 s on 16 vCPUs (AMD EPYC).", "anneals by molecular dynamics, and relaxations with a learned potential, and not DFT (99 atoms): 109 s on one shared H100.", "relaxations with a learned potential, and not DFT, 2 runs (99 to 100 atoms): 1 s each on one shared H100.", "rev-vdW-DF2 relaxation of a slab in our DFT code, 8 runs (99 to 100 atoms): 56 to 143 s each on 16 vCPUs (AMD EPYC, Intel Xeon).", "rev-vdW-DF2 single point on a slab in our DFT code, with a search for lower electronic states, 3 runs (99 to 100 atoms): 24 to 245 s each on 16 vCPUs (AMD EPYC, Intel Xeon).", "a search for a fragment's poses with the learned potential PET-MAD (85 atoms): 50 s on 16 vCPUs (AMD EPYC).", "a search for a fragment's poses among spectators with the learned potential PET-MAD (100 atoms): 375 s on 16 vCPUs (Intel Xeon).", "r²SCAN+rVV10 single point on a slab in our DFT code, with a search for lower electronic states, 2 runs (99 to 100 atoms): 122 to 167 s each on 16 vCPUs (AMD EPYC).", "optB88-vdW single point on a slab in our DFT code, with a search for lower electronic states, 2 runs (99 to 100 atoms): 39 to 80 s each on 16 vCPUs (AMD EPYC, Intel Xeon).", "RPBE single point on a slab in our DFT code, with a search for lower electronic states, 2 runs (99 to 100 atoms): 28 to 31 s each on 16 vCPUs (AMD EPYC).", "rev-vdW-DF2 force constants of an adsorbate by finite differences in our DFT code (100 atoms): 70 s on 16 vCPUs (AMD EPYC)."]}